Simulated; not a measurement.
{"formula": "C15H18O3S2", "space_group": "Cc", "property": "refractive index and optical absorption", "method": {"name": "r²SCAN+rVV10 by independent particles, moved to HSE06's gap, without excitons, local fields, phonons or spin–orbit coupling", "program": "dft", "known_error": "In our tests on three crystals of molecules or rare-gas atoms the refractive index was 6 to 9% too high, partly because their relaxed cells are denser than the measured ones."}, "notes": ["Local fields, which are strong in a molecule or a molecular ion, would lower the index most along its bonds, and can halve the birefringence, though they hardly changed a carbonate's.", "The onsets rest on HSE06's gap, which is too narrow in such crystals, and leave out excitons, which lower a real edge and so take back much of that error, or reverse it. In our two tests, that gap lay 0.3 and 0.4 eV above the measured edge of absorption.", "Coordinates of k are in the reciprocal axes of the conventional cell.", "The remaining notes are on the crystal's structure and ground state.", "In a crystal of molecules, the gap in r²SCAN+rVV10 was typically 35 to 45% narrower than by G₀W₀ in our tests."], "values": {"refractive_index_at_long_wavelengths": 1.74, "electronic_permittivity": 3.03, "refractive_index_at_589_nm": 1.78, "refractive_index_at_589_nm_by_polarisation": {"along b": 1.7, "perpendicular to the bc plane": 1.74, "along c": 1.9}, "birefringence_at_long_wavelengths": 0.188, "birefringence_at_589_nm": 0.201, "abbe_number": 22, "onset_of_direct_absorption_at_1_per_μm_eV": 3.47, "onset_above_band_gap_eV": 0.0, "onset_of_direct_absorption_at_10_per_μm_eV": 3.49, "direct_absorption_at_589_nm_per_μm": 0, "efficiency_of_an_ideal_solar_cell_0.5_μm_thick_by_direct_absorption_percent": 1.3}, "structure": {"cell": {"a": 7.744, "b": 15.068, "c": 12.598, "beta": 103.39}, "sites": [["C", "4a", 0, 0.0221, 0], ["C", "4a", 0.0363, 0.106, 0.9396], ["C", "4a", 0.0643, 0.3321, 0.7931], ["C", "4a", 0.0968, 0.2799, 0.9879], ["C", "4a", 0.0978, 0.1807, 0.0233], ["C", "4a", 0.1598, 0.2958, 0.8853], ["C", "4a", 0.1789, 0.088, 0.776], ["C", "4a", 0.1892, 0.0877, 0.8862], ["C", "4a", 0.2211, 0.3314, 0.0803], ["C", "4a", 0.3489, 0.2805, 0.8823], ["C", "4a", 0.3612, 0.0622, 0.9467], ["C", "4a", 0.3908, 0.306, 0.7902], ["C", "4a", 0.3681, 0.3691, 0.3548], ["C", "4a", 0.4076, 0.1842, 0.4789], ["C", "4a", 0.4752, 0.0436, 0.8819], ["H", "4a", 0.0668, 0.1044, 0.7106], ["H", "4a", 0.1109, 0.4786, 0.4059], ["H", "4a", 0.1188, 0, 0.0583], ["H", "4a", 0.1687, 0.3276, 0.1531], ["H", "4a", 0.2259, 0.4011, 0.0578], ["H", "4a", 0.261, 0.3532, 0.3945], ["H", "4a", 0.355, 0.3038, 0.0994], ["H", "4a", 0.3112, 0.2105, 0.4092], ["H", "4a", 0.3268, 0.4257, 0.3008], ["H", "4a", 0.3626, 0.2007, 0.5523], ["H", "4a", 0.3985, 0.0569, 0.0348], ["H", "4a", 0.3888, 0.313, 0.3051], ["H", "4a", 0.4101, 0.1122, 0.4712], ["H", "4a", 0.4425, 0.2507, 0.9505], ["H", "4a", 0.3977, 0.4653, 0.545], ["H", "4a", 0.4264, 0.1485, 0.2706], ["H", "4a", 0.4564, 0.4694, 0.9403], ["H", "4a", 0.5147, 0.3033, 0.7646], ["O", "4a", 0.1448, 0.1633, 0.1197], ["O", "4a", 0.1452, 0.2937, 0.605], ["O", "4a", 0.2173, 0.4435, 0.6817], ["S", "4a", 0.1993, 0.3494, 0.7008], ["S", "4a", 0.3753, 0.0577, 0.7467]], "relaxed_in": "r²SCAN+rVV10", "starting_structure": "a measured one from the Crystallography Open Database"}, "ground_state": {"method": "r²SCAN+rVV10", "program": "dft", "energy_above_hull_meV_per_atom": 212, "magnetic_order": "none"}, "notes_on_the_results": {"notes": ["Every transition is moved up by 0.88 eV, which makes the least direct gap 3.47 eV, as in HSE06. That is also its band gap.", "The transition across r²SCAN+rVV10's least direct gap, at the zone-boundary point k = (0.5, 0.5, −0.5), is weak: its Kane energy 2|p|²/m is 0.20 eV, as a mean over polarisations. The first transition at that point whose mean Kane energy is 1 eV or more lies 1.96 eV higher. But absorption is strong just above that gap, so the transition across the least direct gap doesn't describe the edge.", "Some polarisation reaches 1 per μm at 3.47 eV, and at 3.69 eV all of them do, a spread of 0.21 eV. The first polarisation lies along b and the last at 15° from a, 90° apart.", "Up to 10 eV, the mean ε₂, smoothed by 0.1 eV, has 6 peaks, of which the lowest in energy and the most prominent are 0.77 at 3.6 eV, 0.85 at 4.4 eV, 3.0 at 5.5 eV and 2.8 at 7.1 eV.", "The remaining notes are on the crystal's structure and ground state.", "Its volume ends 7% smaller than in the measured structure from which it began. The calculation leaves out thermal and zero-point expansion."]}, "run_times": {"this_property": ["HSE06 single point with band energies (76 atoms, 12 k-points, bands at 4 k-points): 56 s on 32 vCPUs (Intel Xeon).", "r²SCAN+rVV10 single point with independent-particle optics (76 atoms, 24 k-points, 12-point k-mesh for the optics, 285 bands, k·p interpolation between the k-points): 83 s on 16 vCPUs (Intel Xeon).", "r²SCAN+rVV10 single point with independent-particle optics (76 atoms, 24 k-points, 1 k-point for the optics, 105 empty bands): 82 s on 16 vCPUs (Intel Xeon).", "Together these used 74 vCPU-minutes."]}}